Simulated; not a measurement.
{"formula": "RhAl", "space_group": "Pm-3m", "property": "relaxed structure and ground state", "method": {"name": "r²SCAN+rVV10", "program": "dft", "in_general": "The crystal is relaxed with density functional theory in a plane-wave PAW code, using r²SCAN+rVV10, with spin. That is r²SCAN, a meta-GGA functional, with the nonlocal rVV10 term for dispersion forces. DFT starts from a learned potential's guess (PET-MAD or PET-OMat) where that lies near the starting structure, and from the starting structure too where the guess goes far. A few collinear magnetic orders are tried wherever a moment survives, and the relaxation keeps the starting symmetry unless such an order lowers it. All this is at 0 K, for perfectly ordered crystals, without zero-point energy, spin–orbit coupling or a Hubbard U."}, "values": {"volume_Å3_per_atom": 13.11, "density_g_per_cm3": 8.22, "formation_energy_eV_per_atom": -1.154, "cohesive_energy_eV_per_atom": 5.94, "band_gap_eV": 0.0, "magnetic_order": "none"}, "structure": {"cell": {"a": 2.971}, "sites": [["Rh", "1a", 0, 0, 0], ["Al", "1b", 0.5, 0.5, 0.5]], "relaxed_in": "r²SCAN+rVV10", "starting_structure": "a calculated one from the Materials Project", "before_relaxation": {"space_group": "Pm-3m", "cell": {"a": 2.977}, "sites": [["Rh", "1a", 0, 0, 0], ["Al", "1b", 0.5, 0.5, 0.5]]}}, "notes_on_the_results": {"notes": ["Relaxed RhAl: space group Pm-3m, 2 atoms in the primitive cell, 13.11 Å³ per atom, 8.22 g/cm³", "Neighbours: Rh has 8 Al at 2.57 Å and 6 Rh at 2.97 Å. Al has 8 Rh at 2.57 Å and 6 Al at 2.97 Å.", "Formation energy: −1.154 eV per atom, from fcc Rh (space group Fm-3m) and fcc Al (space group Fm-3m).", "Cohesive energy: 5.94 eV per atom, from free atoms. The elements' own are Rh 5.82, Al 3.74. The calculated values leave out spin–orbit coupling, which lowers the cohesive energy of this crystal by 0.10 eV per atom, to 5.84. That estimate has only the changes in the elements' own cohesive energies.", "Magnetism: no moments. No lower state came from starting with parallel spins.", "Band gap (r²SCAN+rVV10): none, so it is a metal. The density of states at the Fermi level, averaged over about 0.1 eV, is 0.21 per eV per atom."]}, "run_times": {"this_calculation": ["r²SCAN+rVV10 single point, 4 runs (2 atoms): from 4 s (500 k-points, spin-polarised) to 5 s (2,048 k-points, spin-polarised, light settings) on 4 vCPUs (AMD EPYC), summing to 18 s.", "r²SCAN+rVV10 relaxation, 2 runs (2 atoms): 6 s (3,456 k-points, 5 steps) and 10 s (8,788 k-points, 4 steps) on 4 vCPUs (AMD EPYC).", "r²SCAN+rVV10 single point with band energies (2 atoms, 13×13×13 k-mesh, bands at 288 k-points): 6 s on 4 vCPUs (AMD EPYC).", "Together these used 2.7 vCPU-minutes."]}}